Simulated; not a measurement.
{"formula": "Sc2Ru5GaSi2", "space_group": "P4/mbm", "property": "dilute substitutional solute", "of": {"solute": "Mg"}, "method": {"name": "r²SCAN supercell, relaxed in a fixed cell and corrected for its strain", "program": "dft", "known_error": "In pure non-magnetic metals, plain r²SCAN missed 22 measured heats of solution by 0.13 eV on average and up to 0.5, 32 changes of volume by 0.6 Å³ and up to 3.8, with transition metals' the worst, and 18 bindings with a vacancy by 0.07 eV and up to 0.2, and all three heats at saturation were 0.3 to 0.7 eV too high; no compound was checked."}, "notes": ["One atom of Mg took the place of one of Sc or Ru or Ga or Si in a supercell of 60 atoms that repeats every 9.5 Å, and the atoms were relaxed in the fixed cell. Each of five unlike sites was calculated.", "An element's sites are numbered in the order in which the structure lists them."], "values": {"replaces": "Sc", "heat_of_solution_from_its_element_eV": 0.12, "chemical_potential_of_the_replaced_atom_for_that_heat_from_its_element_eV": -1.54, "replaces_at_saturation": "Ru", "site_at_saturation": ["Ru", "8j", 0.0692, 0.2038, 0.5], "heat_of_solution_at_saturation_eV": 0.29, "change_of_volume_Å3_per_solute_atom": -1.6}, "structure": {"cell": {"a": 9.675, "c": 3.159}, "sites": [["Sc", "4g", 0.1715, 0.6715, 0], ["Ru", "2c", 0, 0.5, 0.5], ["Ru", "8j", 0.0692, 0.2038, 0.5], ["Ga", "2a", 0, 0, 0], ["Si", "4g", 0.3703, 0.8703, 0]], "relaxed_in": "r²SCAN", "starting_structure": "a calculated one from the Alexandria database"}, "ground_state": {"method": "r²SCAN", "program": "dft", "energy_above_hull_meV_per_atom": 0, "magnetic_order": "none"}, "notes_on_the_results": {"notes": ["Its heat of solution on Sc is 0.12 eV, counted from hcp Mg (space group P6_3/mmc). That is for the growth of the host that favours the solute most, with a chemical potential, counted from the element at 0 K, of −1.54 eV for Sc, in equilibrium with solid ScRu₆Ga₅ (structure by analogy), solid RuGa₂ from the Materials Project and solid ScRu₄Si₂ (structure by analogy). The heat would be 0.19 eV on Ru2, 0.24 eV on Ga, 1.61 eV on Si and 1.87 eV on Ru1, in the growth that favours each. So those differences needn't be site preferences. The Mg prefers the site of Sc to that of Ru2 by 0.24 eV where the host is grown poorest in Sc, the site of Ru2 to that of Sc by 0.25 eV where it is poorest in Ru, the site of Ga to that of Ru2 by 0.19 eV where it is poorest in Ga, and the site of Ga to that of Ru2 by 0.04 eV where it is poorest in Si. At saturation the heat on Ru2 is 0.29 eV, with chemical potentials, counted from the elements at 0 K, of −0.08 eV for Mg and −0.22 eV for Ru, in equilibrium with solid Mg₃Ru₂ from the Materials Project, solid MgRuGa₂ (structure by analogy) and solid ScRuSi from the Materials Project. That heat depends on how stable solid MgRuGa₂ really is, for which only a predicted structure was used. The higher the heat at saturation, the less dissolves.", "With the Mg on Sc, relaxing moves the nearest atoms: 3 Si by 0.03 Å inwards; 10 Ru by under 0.01 Å on average; 2 Sc by 0.03 Å inwards. The Mg stays on the site, and as nearest neighbours has 3 Si at 2.69 to 2.92 Å, 10 Ru at 2.81 to 3.07 Å and 2 Sc at 3.13 Å. By the cell's stress and the host's bulk modulus, each atom of Mg would shrink the crystal by 1.6 Å³, or 11% of a mean atom's volume. This state has no moments, and no run started with one on the solute.", "On Ru2 the Mg would change the volume by +6.5 Å³, and has 2 Si at 2.57 Å, 2 Ga at 2.67 Å and 5 Ru at 2.73 to 3.04 Å. On Ga it would change the volume by +3.1 Å³, and has 8 Ru at 2.66 Å and 2 Ga at 3.14 Å. On Si it would change the volume by +6.8 Å³, and has 6 Ru at 2.48 to 2.52 Å and 1 Sc at 2.74 Å. On Ru1 it would change the volume by +5.3 Å³, and has 4 Si at 2.46 Å, 4 Ru at 2.86 Å and 4 Sc at 2.89 Å.", "No site between the atoms was calculated. Each cell was relaxed again after the Mg had been pushed 0.3 Å off its place, so that no symmetry could hold it. That gained no more than 0.02 eV. A lower form may still have been missed. Zero-point motion and the entropy of vibrations are left out."]}, "run_times": {"this_property": ["Choice of a supercell: 2 s on 16 vCPUs (AMD EPYC).", "r²SCAN single point, 13 runs: from 14 s (20 atoms, 450 k-points) to 5.8 min (60 atoms, 150 k-points, spin-polarised) on 16 vCPUs (Intel Xeon), summing to 22 min.", "r²SCAN relaxation in a fixed cell, 16 runs (60 atoms, 3×3×3 k-mesh): from 23 s (5 steps) to 7.3 min (spin-polarised, 9 steps) on 16 vCPUs (Intel Xeon), summing to 31 min.", "Together these used 14 vCPU-hours.", "Its runs, timed or not, include those on the perfect crystal, but not any shared ones behind its elements' energies and its competing phases."]}}